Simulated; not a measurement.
{"fragment": "SiFI2", "formula": "SiFI2", "face": "C54-TiSi₂(131)", "about": "Part of a network of reactions for the thermal atomic layer deposition of TiSi2 on itself. The slab was cut from the crystal at rev-vdW-DF2's lattice (a = 4.805, b = 8.267, c = 8.541 Å), and is 7.5 Å thick, with its lowest 50% of atoms held and Si and Ti outermost. In rev-vdW-DF2 its surface energy is 10% above that of the lowest face that was tried, (111), at chemical potentials midway between those of the film's equilibria with its two neighbouring solids. In rev-vdW-DF2's tests of this slab with Cl, CO and an adatom, a finer k-mesh than the energies' moved an energy of adsorption by up to 0.01 eV (0.8%), a wider cell (where the site was the same) by 0.008 eV (0.5%), and more held layers by 0.01 eV (0.7%), where the percentages are of those energies' mean size. By rev-vdW-DF2's static energies this ending would take up more Si even at the film's Si-poor limit, so a lone fragment here binds to a face that would probably be partly covered. The film is taken to be this form of the crystal, though it may grow in another, or be amorphous.", "method": "Plane-wave PAW DFT. rev-vdW-DF2 made the structures and vibrations, from starts that learned potentials proposed, and r²SCAN+rVV10, optB88-vdW and RPBE are single points on those structures. optB88-vdW is close kin to rev-vdW-DF2, so their agreement shows little, and RPBE has no dispersion, so it binds large fragments too weakly. A star marks what is adsorbed. Each fragment is alone in its cell on a clean face, where a film that grows is crowded and rough. Energies are electronic, with no zero-point energy unless they say so. The slab is Ti24Si48, with its lowest 36 atoms held, in a cell of 1.11 nm² by 25 Å, with a dipole correction. Its k-mesh is 2×2 shifted for structures and 3×3 shifted for energies, which are extrapolated from a Gaussian smearing of 0.2 eV. Each energy had a search for lower electronic states. rev-vdW-DF2's also tested for a magnet, and the other methods have spin only where it found one. Free molecules and solids were relaxed in rev-vdW-DF2 too, in cells and meshes of their own, and each method has one cutoff for them and the slab. Atoms count as bonded within 1.22 times the sum of their covalent radii plus 0.1 Å, and hollows of different stacking aren't told apart. Wavenumbers are with the slab held still, so by the reduced mass the stretch of a bond to one of its atoms is too low, by up to about half where that atom is much the lighter.", "search": "The learned potential PET-MAD relaxed 112 starts, which were made by docking it at random sites. It then tried 64 changes to the lowest. Another learned potential relaxed 144 more starts. DFT relaxed 5 of the proposed structures.", "known_errors": ["Against 9 binding energies of H, O and small molecules on Ru, Rh and Ir, derived from measurements, the mean absolute error was 0.33 eV (29% of the mean size) in rev-vdW-DF2, 0.49 (43%) in r²SCAN+rVV10, 0.33 (29%) in optB88-vdW and 0.29 (25%) in RPBE. In rev-vdW-DF2, all of them were too strong. RPBE's error is mostly that of NH₃ and two alkanes, which it binds too weakly or not at all. In rev-vdW-DF2, 7 differences between them of over 0.2 eV (0.61 on average) were 25% off, and 100% had the right sign. So rev-vdW-DF2 missed our pass mark (0.2 eV and 25%, with differences under 50% off and 85% right in sign). Trends between faces are barely tested. No measured case had a halogen, a precursor or a large ligand, or was on Mo or a compound.", "A random 75 early fragments were searched again, about three times as hard and from another seed. In rev-vdW-DF2 that found a state over 0.1 eV lower (3% of a mean formation energy) in 6 of them, by at most 0.8 eV. The larger ones among them had had about 50 to 65 starts on PET-MAD, where later ones have 112."], "first_starts_that_became_something_else_on_PET-MAD": {"SiFI* + I*": 33, "SiF* + 2 I*": 29, "F* + 2 I* + Si*": 2, "SiI* + F* + I*": 2}, "formation_energy_eV": {"reaction": "HF(g) + SiH4(g) + 2 HI(g) → SiFI2* + 3.5 H2(g)", "rev-vdW-DF2": -5.14, "r²SCAN+rVV10": -5.19, "optB88-vdW": -5.2, "RPBE": -3.7, "range": "1.50 eV, 31% of their mean size (0.06 eV without RPBE)", "signs": "agree"}, "in_rev-vdW-DF2": {"bonded": "Si to 1 Si and 2 Ti; I to 1 Ti (×2)", "bonds_to_the_slab_Å": {"Si2–Ti(s)": [2.53, 3.07], "Si2–Si(s)": [2.84], "I3–Ti(s)": [2.72], "I4–Ti(s)": [2.82]}, "own_bonds_Å": {"F1–Si2": 1.62, "Si2–I3": 2.91, "Si2–I4": 2.75}, "bader_charge_e": -0.73, "bader_charges_e": {"F1": -0.86, "Si2": 0.98, "I3": -0.43, "I4": -0.42}, "work_function_eV": {"clean": 4.38, "with_it": 4.83}, "d_band_centre_of_the_bonded_atoms_when_clean_eV": 1.04, "largest_move_of_a_slab_atom_Å": 0.13, "wavenumbers_cm-1": "33 35 48 68 95 102 118 137 145 204 242 804", "poses_and_their_eV_above_it_on_the_structures_mesh": [["Si to 1 Si and 2 Ti; I to 1 Ti (×2)", 0.0], ["F to 1 Ti; Si to 2 Ti; I to 1 Ti", 0.29], ["Si to 1 Si; I to 1 Ti (×2)", 0.47], ["Si to 1 Ti; I to 1 Ti; I to 1 Si and 1 Ti", 0.57], ["F to 1 Ti; Si to 1 Si and 1 Ti; I to 1 Ti", 0.75]], "structure_Å": "F1 0.00 0.00 3.15; Si2 -0.66 0.53 1.77; I3 -0.60 3.27 2.74; I4 -3.27 0.36 2.61; Ti(s) 0.24 0.12 -0.56; Ti(s) -0.62 3.06 0.03; Si(s) -1.82 -1.29 -0.09; Ti(s) -4.28 -0.14 0.02"}, "run_times": ["a search for a fragment's poses with the learned potential PET-MAD (76 atoms): 377 s on 16 vCPUs (Intel Xeon).", "relaxations with a learned potential, and not DFT (76 atoms): 18 s on one shared H100.", "rev-vdW-DF2 relaxation of a slab, 6 runs (72 to 76 atoms): 31 to 254 s each on 16 vCPUs (AMD EPYC, Intel Xeon).", "rev-vdW-DF2 single point on a slab, with a search for lower electronic states, 3 runs (72 to 76 atoms): 14 to 344 s each on 16 vCPUs (AMD EPYC).", "r²SCAN+rVV10 single point on a slab, with a search for lower electronic states, 2 runs (72 to 76 atoms): 104 to 137 s each on 16 vCPUs (AMD EPYC).", "optB88-vdW single point on a slab, with a search for lower electronic states, 2 runs (72 to 76 atoms): 30 to 31 s each on 16 vCPUs (AMD EPYC).", "RPBE single point on a slab, with a search for lower electronic states, 2 runs (72 to 76 atoms): 27 to 40 s each on 16 vCPUs (AMD EPYC, Intel Xeon).", "rev-vdW-DF2 force constants of an adsorbate by finite differences in the DFT code (76 atoms): 481 s on 16 vCPUs (Intel Xeon)."]}